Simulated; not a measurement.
{"material": "amorphous Si₃₂As₂₄Se₄₄", "nominal_atomic_percent": {"As": 24.0, "Se": 44.0, "Si": 32.0}, "how_its_cells_were_made": "A learned potential (a NEP) cooled 6 melts of about 100 atoms (starting temperature 1200 K) at 0.7 K/ps, under 0.3 GPa, and another, PET-MAD, annealed them. VASP, in r²SCAN+rVV10 without spin, then relaxed each glass's atoms and volume at 0 K. The melts were cooled under a load, which was chosen to bring six trial glasses near their measured densities. So fast a quench leaves more disorder than a real glass has, and the composition may really crystallise or unmix.", "cell": "Number 1 of 6. One cell's values scatter about the glass's.", "atoms_in_the_cell": {"As": 24, "Se": 44, "Si": 32}, "structure": {"method": "A learned potential's quench, last relaxed in r²SCAN+rVV10 by our DFT code.", "cubic_cell_side_angstrom": 14.384, "positions_angstrom": {"As": [[8.12, 2.96, 0.42], [14.3, 3.05, 7.94], [9.08, 9.94, 7.32], [0.98, 7.95, 0.71], [9.58, 12.23, 8.37], [4.68, 5.54, 6.92], [1.17, 1.59, 5.12], [3.54, 9.02, 7.85], [6.63, 10.46, 7.19], [1.31, 8.6, 8.68], [10.2, 7.16, 0.8], [6.27, 10.24, 9.59], [12.51, 10.33, 2.2], [3.07, 0.98, 14.01], [11.87, 4.35, 10.54], [13.52, 0.81, 9.78], [3.16, 3.78, 6.09], [12.22, 3.11, 6.64], [3.81, 5.42, 9.27], [7.59, 3.81, 3.93], [6.93, 4.8, 1.68], [6.89, 7.86, 9.46], [9.79, 5.08, 4.12], [13.27, 7.73, 13.79]], "Se": [[4.1, 0.25, 3.41], [8.45, 10.55, 1.86], [1.89, 2.88, 10.79], [10.14, 7.58, 11.03], [0.5, 6.09, 11.23], [1.64, 11.58, 10.47], [11.06, 3.53, 2.7], [14.09, 11.51, 13.55], [8.34, 0.32, 12.17], [1.11, 6.34, 5.73], [9.23, 0.24, 2.9], [7.2, 8.77, 13.29], [3.09, 12.87, 6.5], [3.37, 4.74, 13.65], [10.54, 10.41, 13.25], [10.89, 13.83, 6.24], [5.46, 2.39, 11.52], [4.57, 1.92, 6.84], [13.66, 4.35, 13.83], [7.61, 7.64, 3.98], [9.82, 10.73, 5.16], [8.36, 11.33, 10.47], [3.55, 8.3, 4.23], [7.13, 13.38, 5.38], [13.95, 1.03, 1.1], [11.33, 1.58, 12.94], [1.75, 14.04, 12.53], [9.83, 1.19, 9.48], [5.37, 13.04, 12.46], [2.3, 11.35, 2.91], [3.69, 3.98, 3.71], [6.25, 1.42, 0.74], [12.56, 6.59, 7.69], [1.37, 5.9, 1.98], [12.85, 9.53, 10.49], [3.84, 8.55, 11.62], [8.74, 2.2, 6.3], [12.76, 7.13, 3.7], [6.2, 14.0, 8.98], [9.16, 5.15, 8.26], [7.81, 5.14, 11.83], [12.42, 13.01, 10.51], [0.55, 10.43, 5.82], [0.09, 13.92, 4.42]], "Si": [[9.12, 9.16, 0.15], [1.56, 6.31, 9.22], [1.38, 4.31, 0.37], [10.67, 1.5, 7.37], [12.57, 9.96, 14.25], [9.0, 0.25, 5.15], [6.22, 0.77, 12.94], [9.22, 9.2, 3.57], [11.63, 2.0, 10.68], [7.93, 7.42, 11.57], [3.17, 7.25, 6.24], [14.17, 8.66, 2.67], [7.07, 13.25, 10.96], [7.37, 12.68, 7.52], [2.61, 2.0, 3.23], [11.43, 4.68, 8.22], [1.56, 12.25, 4.89], [3.3, 0.53, 5.56], [13.86, 11.45, 11.25], [1.58, 2.1, 1.13], [4.51, 7.66, 9.59], [3.42, 2.77, 12.49], [9.05, 2.5, 2.56], [14.34, 8.26, 11.75], [13.49, 2.1, 13.49], [0.15, 5.38, 7.67], [0.46, 1.35, 11.71], [9.68, 5.36, 10.49], [8.67, 6.25, 2.4], [1.56, 9.47, 4.0], [11.18, 8.38, 2.6], [1.83, 9.32, 10.86]]}}, "density": {"method": "The volume that VASP's r²SCAN+rVV10 gave after the learned potential's quench.", "known_error": "It was about 4% under the measured density in 32 chalcogenide glasses and films.", "g_per_cm3": 3.44}, "thermal_conductivity": {"method": "Calculated by the harmonic theory of Allen and Feldman, in r²SCAN+rVV10 without spin, by our plane-wave PAW DFT code. That relaxed the cell's atoms again at its volume, to 0.003 eV/Å, and found its force constants by perturbation theory, at 300 eV and Γ. They were interpolated to 4×4×4 wavevectors, with the long-ranged forces of the Born charges. A mode's diffusivity sums its couplings to the others by the heat flux, and we gave that sum's delta function a Gaussian's standard deviation of 0.54 meV, which is four spacings of the lower half of the modes. The modes have Bose–Einstein statistics, and the structure is frozen at every temperature. Anharmonicity, the long free paths of sound waves, any electrons' heat and a film's interfaces are left out.", "known_error": "It usually reads low, and it failed its check on changes. For about 35 chalcogenide glasses and films at room temperature, it gave a median of about 0.75 of the measured value, and 0.6 to 1.15 for eight in ten. Most bulk selenides read about 0.7, as did Ge₂Sb₂Te₅, the best-measured film, while one laboratory's films and two Te-rich glasses mostly read high. It followed the changes among bulk Ge–Ga–Se glasses, but among like tellurides it did worse than assuming none. Other temperatures are unchecked, and many such glasses soften or crystallise below 600 K.", "at_300_k_w_per_m_k": 0.157, "along_x_y_and_z_at_300_k_w_per_m_k": [0.119, 0.181, 0.17], "by_temperature_w_per_m_k": {"100 K": 0.129, "150 K": 0.142, "200 K": 0.15, "250 K": 0.154, "300 K": 0.157, "400 K": 0.16, "500 K": 0.161, "600 K": 0.162}}, "dielectric_response": {"method": "Perturbation theory in r²SCAN+rVV10 by our DFT code, on one shifted k-point, with the ions' part from the harmonic modes at Γ. One soft mode can dominate that part in a cell.", "known_error": "These weren't checked against measurements, and defect levels in a quenched cell's gap can inflate them. In 99 chalcogenide cells the electronic constant was a median 6% above that of a method in VASP, and the static one 9%.", "electronic_dielectric_constant": 6.01, "static_dielectric_constant": 8.36, "mean_born_charges_e": {"As": -0.09, "Se": -1.27, "Si": 1.81}}, "run_times": ["r²SCAN+rVV10 relaxation, perturbation theory with a field and Allen–Feldman sums in our DFT code (100 atoms): 862 s on 16 vCPUs (AMD EPYC)."]}